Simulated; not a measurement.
{"formula": "NaZn4P3", "space_group": "R-3m", "property": "Bader charges", "method": {"name": "r²SCAN, with Bader's analysis of the density", "program": "our DFT code", "known_error": "In our tests on over 100 crystals, our DFT code's and VASP's mean charges of an element differed by 0.01 e in the median, and by about 0.3 e at most, in perchlorates, where our DFT code's match a calculation with all the electrons."}, "notes": ["Sites are numbered by element in the order of the structure's list, and are given only where an element's atoms differ by 0.05 e or more.", "A Bader charge is not an oxidation state: in a salt it's usually smaller, and in an alloy it also counts how the atoms share the space.", "Our own script averages the atoms' charges, and gives any maximum of the density on a bond between two like atoms of a non-metal or metalloid to those atoms."], "caution": "The crystal's structure or ground state is in some doubt; see the notes after the results.", "structure": {"cell": {"a": 3.993, "c": 32.055}, "sites": [["Na", "3a", 0, 0, 0], ["Zn", "6c", 0, 0, 0.1986], ["Zn", "6c", 0, 0, 0.4062], ["P", "3b", 0, 0, 0.5], ["P", "6c", 0, 0, 0.2722]], "relaxed_in": "r²SCAN", "starting_structure": "a calculated one, made by putting other elements into a structure from the Materials Project or the Crystallography Open Database and relaxing it with the learned potential PET-OMat"}, "values": {"mean_charges_e": {"Na": 0.85, "Zn": 0.65, "P": -1.15}, "charges_of_unlike_sites_e": {"Zn1": 0.69, "Zn2": 0.61}, "mean_basin_volumes_Å3": {"Na": 9.3, "Zn": 14.5, "P": 26.8}}, "ground_state": {"method": "r²SCAN", "program": "our DFT code", "energy_above_hull_meV_per_atom": 0, "magnetic_order": "none"}, "notes_on_the_results": {"notes": ["The remaining notes are on the crystal's structure and ground state.", "Learned potentials relaxed some other structures of this formula and put them higher, and DFT didn't calculate them, so one may still be lower.", "At its size, the gap in r²SCAN is typically 20 to 40% too narrow, by our tests, and can be under half the real one."]}, "run_times": {"this_property": ["Our DFT code, r²SCAN single point with Bader charges (8 atoms, 338 k-points): 7 s on 4 vCPUs (AMD EPYC)."]}}